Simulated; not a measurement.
{"formula": "AgBiCdF6", "space_group": "P-6", "property": "band gap", "method": {"name": "HSE06, without phonons or spin–orbit coupling, but for the values that name the coupling", "program": "dft", "known_error": "In our tests on 56 compounds of Tl, Pb or Bi, HSE06 without spin–orbit coupling missed the measured gap by 0.5 eV on average, and was usually too wide."}, "notes": ["HSE06's band edges were sought on its k-mesh, at points where the ground state's bands lie at or near their edges, and where its own levels pointed to a narrower gap. So a place that symmetry doesn't fix is usually taken from those bands, and is only rough.", "The change that spin–orbit coupling makes to the gap is from HSE06 made self-consistent with it.", "In our tests on 16 gaps under 4 eV, HSE06 with the coupling was 0.2 eV narrower than measured on average, and it can be 1 eV narrower in an ionic crystal.", "Coordinates of k are in the reciprocal axes of the conventional cell."], "structure": {"cell": {"a": 6.187, "c": 3.547}, "sites": [["Ag", "1a", 0, 0, 0], ["Bi", "1c", "1/3", "2/3", 0], ["Cd", "1f", "2/3", "1/3", 0.5], ["F", "3j", 0.413, 0.0848, 0], ["F", "3k", 0.0896, 0.7045, 0.5]], "relaxed_in": "r²SCAN", "starting_structure": "a calculated one, made by putting other elements into a structure from the Materials Project or the Crystallography Open Database and relaxing it with the learned potential PET-OMat"}, "values": {"band_gap_eV": 4.95, "gap_type": "indirect", "valence_top_at": "near k = (0.06, 0.34, 0.5)", "conduction_bottom_at": "M", "least_direct_gap_eV": 5.14, "least_direct_gap_at": "M", "band_gap_with_spin_orbit_eV": 4.4, "least_direct_gap_with_spin_orbit_eV": 4.58}, "ground_state": {"method": "r²SCAN", "program": "dft", "energy_above_hull_meV_per_atom": 0, "band_gap_eV": 3.62, "band_gap_with_spin_orbit_eV": 3.12, "magnetic_order": "none"}, "notes_on_the_results": {"notes": ["The remaining notes are on the crystal's structure and ground state.", "The crystal's relaxation began in space group P3 with 9 atoms in the primitive cell, and ended within 0.03 Å of the higher symmetry of space group P-6."]}, "run_times": {"this_property": ["HSE06 single point with band energies, 2 runs (9 atoms): 29 s (45 k-points, bands at 5 k-points) and 29 s (36 k-points, bands at 4 k-points) on 16 vCPUs (Intel Xeon).", "HSE06+SOC single point with band energies (9 atoms, 36 k-points, bands at 4 k-points): 3.2 min on 16 vCPUs (Intel Xeon).", "Together these used 67 vCPU-minutes."]}}